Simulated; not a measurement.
{"formula": "TiNb2Ga", "space_group": "P4/mmm", "property": "relaxed structure and formation energy", "method": {"name": "r²SCAN", "program": "dft", "known_error": "On alloys and other crystals with few anions or none in our tests, it missed measured formation enthalpies by 0.05 eV per atom and volumes by 1.5% on average. Its competing phases and elements may have used any of our builds. Put on one zero, their energies agreed within 0.13 meV per atom in nine of ten, but about one magnetic run in fifty ended in another state."}, "notes": ["A learned potential took the relaxation's first steps, and DFT finished it. No distortion of lower symmetry was looked for, except any that an order of spins or orbitals brings, so the crystal may be unstable against one.", "The hull is built from a list of measured and predicted phases of these elements, in the same method. Most of those were relaxed by a learned potential and then loosely by DFT, which in a few left the potential's cell as it was.", "In our tests the cohesive energies of 22 transition metals missed by 0.4 eV per atom on average, and a compound carries its elements' errors in proportion.", "The states at the Fermi level are averaged over about 0.1 eV.", "The formation energy is relative to ω-Ti (lower in r²SCAN than its usual form), bcc Nb and α-Ga.", "Our list of phases has no other structure of this formula, so none was compared."], "caution": "Some of these results are doubtful; see the notes after them.", "values": {"formation_energy_eV_per_atom": -0.284, "energy_above_hull_meV_per_atom": 70, "cohesive_energy_eV_per_atom": 5.38, "band_gap_eV": 0.0, "states_at_fermi_level_per_eV_per_atom": 0.99, "unenhanced_sommerfeld_coefficient_mJ_per_K2_per_mol_of_atoms": 2.33, "density_g_per_cm3": 7.51, "volume_Å3_per_atom": 16.77, "magnetic_order": "none", "dimensions_of_bonding": 3, "is_polar": false, "nearest_neighbours_Å": {"Nb–Nb": 2.75, "Ti–Ga": 2.75}, "neighbours": {"Ti": "4 Ga at 2.75 Å and 8 Nb at 2.95 Å [cuboctahedron]", "Nb": "4 Nb at 2.75 Å, 4 Ti at 2.95 Å and 4 Ga at 2.95 Å [cuboctahedron]", "Ga": "4 Ti at 2.75 Å and 8 Nb at 2.95 Å [cuboctahedron]"}, "shortest_distances_of_other_pairs_Å": {"Ti–Ti": 3.89, "Ga–Ga": 3.89}, "lowest_mixture_of_other_formulas": [{"formula": "TiNbGa", "space_group": "P6_3/mmc", "share_of_atoms": 0.75, "formation_energy_eV_per_atom": -0.471, "structure_is_from": "Alexandria"}, {"formula": "Nb", "share_of_atoms": 0.25}], "energy_above_that_mixture_meV_per_atom": 70}, "structure": {"cell": {"a": 3.887, "c": 4.441}, "sites": [["Ti", "1a", 0, 0, 0], ["Nb", "2e", 0, 0.5, 0.5], ["Ga", "1c", 0.5, 0.5, 0]], "relaxed_in": "r²SCAN", "before_relaxation": {"source": "a calculated one from the Alexandria database", "space_group": "P4/mmm", "cell": {"a": 3.919, "c": 4.446}, "sites": [["Ti", "1a", 0, 0, 0], ["Nb", "2e", 0, 0.5, 0.5], ["Ga", "1c", 0.5, 0.5, 0]]}}, "notes_on_the_results": {"notes": ["In a separate calculation of its elastic constants at 0 K, a strain lowered the structure's energy, so it came out mechanically unstable. These values are for it undistorted.", "No lower state came from starting with parallel or opposed spins."]}, "run_times": {"relaxation_and_ground_state": ["The learned potential PET-MAD, first guess at the structure, which DFT may not use (4 atoms): 12 s on 4 vCPUs (Intel Xeon).", "r²SCAN single point, 16 runs: from 4 s (4 atoms, 500 k-points, light settings) to 13 s (8 atoms, 245 k-points, spin-polarised, light settings) on 4 vCPUs, summing to 2.4 min.", "r²SCAN relaxation (4 atoms, 588 k-points, 5 steps): 10 s on 4 vCPUs (Intel Xeon).", "r²SCAN relaxation (4 atoms, 3,136 k-points, 4 steps): 12 s on 16 vCPUs (AMD EPYC).", "r²SCAN single point with band energies (4 atoms, 588 k-points, bands at 273 k-points): 7 s on 4 vCPUs (AMD EPYC).", "Together these used 15 vCPU-minutes."]}}